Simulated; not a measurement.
{"formula": "Rb2Li2SiO4", "space_group": "P-1", "property": "Bader charges", "method": {"name": "r²SCAN, with Bader's analysis of the density", "program": "our DFT code", "known_error": "In our tests on over 100 crystals, our DFT code's and VASP's mean charges of an element differed by 0.01 e in the median, and by about 0.3 e at most, in perchlorates, where our DFT code's match a calculation with all the electrons."}, "notes": ["Sites are numbered by element in the order of the structure's list, and are given only where an element's atoms differ by 0.05 e or more.", "A Bader charge is not an oxidation state: in a salt it's usually smaller, and in an alloy it also counts how the atoms share the space.", "Our own script averages the atoms' charges, and gives any maximum of the density on a bond between two like atoms of a non-metal or metalloid to those atoms.", "The remaining notes are on the crystal's structure and ground state.", "The gap in r²SCAN is typically 20 to 30% too narrow, by our tests."], "values": {"mean_charges_e": {"Rb": 0.84, "Li": 0.89, "Si": 3.28, "O": -1.68}, "charges_of_unlike_sites_e": {"O1": -1.7, "O2": -1.65, "O3": -1.7, "O4": -1.69}, "mean_basin_volumes_Å3": {"Rb": 24.1, "Li": 3.0, "Si": 2.9, "O": 17.7}}, "structure": {"cell": {"a": 5.458, "b": 5.634, "c": 8.672, "alpha": 83.65, "beta": 74.92, "gamma": 85.94}, "sites": [["Rb", "2i", 0.025, 0.1521, 0.2651], ["Rb", "2i", 0.2911, 0.7256, 0.0205], ["Li", "2i", 0.1971, 0.593, 0.4197], ["Li", "2i", 0.4287, 0.1857, 0.4387], ["Si", "2i", 0.3535, 0.3137, 0.72], ["O", "2i", 0.1398, 0.3581, 0.6128], ["O", "2i", 0.2298, 0.2057, 0.9023], ["O", "2i", 0.4196, 0.8663, 0.3807], ["O", "2i", 0.4994, 0.5598, 0.7191]], "relaxed_in": "r²SCAN", "starting_structure": "a calculated one from the Materials Project"}, "ground_state": {"method": "r²SCAN", "program": "our DFT code", "energy_above_hull_meV_per_atom": 0, "magnetic_order": "none"}, "run_times": {"this_property": ["Our DFT code, r²SCAN single point with Bader charges (18 atoms, 168 k-points): 14 s on 16 vCPUs (AMD EPYC)."]}}